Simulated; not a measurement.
{"material": "amorphous Fe₈₀B₁₄Si₆", "nominal_atomic_percent": {"B": 14.0, "Fe": 80.0, "Si": 6.0}, "how_its_cells_were_made": "The learned potential PET-OMat-S 1.0 cooled 4 melts of about 100 atoms (starting temperature 2500 to 2600 K) at 68 to 70 K/ps, with its pressure corrected to DFT's, to 45% of their starting temperature, and then to 300 K in a few ps. VASP, in r²SCAN at one k-point, with collinear spin from a ferromagnetic start, then relaxed each glass's atoms and volume at 0 K. So fast a quench leaves more disorder than a real glass has, and the composition may really crystallise or unmix.", "cell": "Number 4 of 4. One cell's values scatter about the glass's.", "atoms_in_the_cell": {"B": 14, "Fe": 80, "Si": 6}, "structure": {"method": "A learned potential's quench, relaxed in r²SCAN by VASP.", "cubic_cell_side_angstrom": 10.33, "positions_angstrom": {"B": [[7.11, 4.75, 2.5], [7.56, 0.35, 6.33], [2.28, 8.27, 7.55], [4.43, 6.28, 3.41], [4.46, 3.77, 0.48], [8.6, 8.22, 9.0], [0.8, 5.57, 9.93], [9.73, 1.94, 8.88], [4.8, 5.51, 0.57], [5.39, 2.42, 5.43], [2.61, 0.43, 5.34], [2.13, 9.29, 8.92], [2.61, 3.26, 3.82], [3.11, 8.52, 0.13]], "Fe": [[5.15, 0.66, 9.04], [7.28, 6.77, 9.76], [5.9, 2.7, 9.86], [1.08, 0.84, 9.0], [9.08, 10.2, 9.39], [7.73, 5.0, 6.08], [4.73, 2.42, 3.45], [7.3, 2.55, 6.29], [8.51, 7.19, 5.1], [3.66, 7.0, 1.56], [9.12, 5.11, 9.91], [6.71, 4.7, 0.51], [3.38, 6.42, 7.29], [3.24, 9.64, 1.97], [4.04, 4.64, 4.7], [5.09, 2.61, 7.59], [6.04, 6.85, 1.8], [0.25, 8.59, 8.36], [2.06, 7.15, 9.37], [9.52, 3.12, 5.47], [1.14, 5.11, 7.98], [0.45, 6.38, 3.92], [7.44, 1.37, 8.27], [1.6, 4.34, 5.33], [5.22, 9.08, 0.46], [0.9, 1.54, 4.95], [3.34, 2.35, 5.57], [1.14, 9.9, 6.54], [7.08, 4.41, 8.37], [2.07, 9.24, 4.04], [5.83, 10.31, 2.43], [1.06, 7.15, 6.42], [9.52, 1.03, 6.98], [7.88, 8.69, 0.77], [0.64, 3.36, 10.08], [0.46, 5.45, 1.6], [9.32, 3.72, 7.8], [4.72, 4.76, 8.9], [7.0, 0.61, 0.3], [8.88, 6.48, 7.82], [6.56, 6.09, 4.08], [6.49, 8.81, 5.65], [6.74, 3.62, 4.23], [8.91, 2.12, 3.49], [0.43, 0.21, 2.74], [6.7, 9.08, 8.64], [3.13, 0.74, 7.45], [1.17, 2.58, 7.37], [1.51, 7.73, 2.05], [0.68, 3.05, 2.77], [9.62, 8.38, 2.66], [6.81, 1.05, 4.35], [2.75, 5.11, 0.18], [2.82, 3.3, 1.7], [8.94, 4.86, 3.82], [8.43, 6.37, 1.91], [4.49, 1.52, 1.12], [3.47, 8.85, 5.96], [5.0, 4.56, 2.4], [4.74, 8.34, 3.56], [8.68, 8.91, 6.94], [7.25, 8.49, 3.33], [9.95, 7.37, 0.04], [3.19, 0.17, 10.01], [5.54, 0.48, 6.65], [9.65, 1.41, 0.9], [5.48, 4.67, 6.46], [8.89, 3.83, 1.67], [4.76, 7.02, 9.61], [2.63, 1.28, 3.22], [2.75, 6.96, 4.53], [4.45, 0.25, 4.54], [3.16, 2.64, 9.44], [6.88, 2.43, 1.94], [2.48, 5.24, 2.95], [4.2, 8.84, 8.29], [6.29, 6.89, 7.43], [0.94, 9.45, 0.45], [8.91, 10.3, 4.78], [8.27, 2.82, 9.98]], "Si": [[1.73, 1.41, 0.98], [0.04, 8.58, 4.92], [3.16, 4.01, 7.22], [4.89, 6.9, 5.54], [9.97, 5.39, 6.01], [8.26, 0.16, 2.39]]}}, "density": {"method": "The volume that VASP's r²SCAN gave after the learned potential's quench.", "known_error": "Against 31 measured amorphous metals it was 3% high on average, and its root-mean-square error in a change was 9%.", "g_per_cm3": 7.21}}